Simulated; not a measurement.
{"formula": "CsRbIn2I8", "space_group": "R-3", "property": "refractive index and optical absorption", "method": {"name": "r²SCAN+rVV10 by independent particles, moved to HSE06's gap, without excitons, local fields, phonons or spin–orbit coupling", "program": "dft", "known_error": "In our tests on 54 crystals with direct gaps over 1.2 eV, it missed the refractive index measured below the gap by 3% on average, while Abbe numbers were about a quarter too high, and absorption near the edge was often only half the measured."}, "notes": ["If p, d or f levels of I form a band edge, spin–orbit coupling mixes them, which can shrink the spread between polarisations.", "The onsets share the error of HSE06's gap. In our tests on 31 oxides and halides of Zn, Cd, Ga, In, Ge, Sn or Sb, HSE06's gap was nearly always narrower than the measured one, by 0.55 eV on average.", "The remaining notes are on the crystal's structure and ground state.", "The gap of a halide in r²SCAN+rVV10 is typically 25 to 35% too narrow, by our tests.", "With spin–orbit coupling a gap in r²SCAN+rVV10 is usually too narrow, so it needn't be nearer the real one than the gap without."], "caution": "Some of these results are doubtful; see the notes after them.", "structure": {"cell": {"a": 7.852, "c": 32.203}, "sites": [["Cs", "3a", 0, 0, 0], ["Rb", "3b", 0, 0, 0.5], ["In", "6c", 0, 0, 0.2577], ["I", "6c", 0, 0, 0.3421], ["I", "18f", 0.0223, 0.3962, 0.5629]], "relaxed_in": "r²SCAN+rVV10", "starting_structure": "a calculated one from the Alexandria database"}, "values": {"refractive_index_at_long_wavelengths": 1.93, "electronic_permittivity": 3.73, "refractive_index_at_589_nm": 2.01, "refractive_index_at_589_nm_by_polarisation": {"across c": 2.03, "along c": 1.99}, "birefringence_at_long_wavelengths": 0.028, "birefringence_at_589_nm": 0.04, "abbe_number": 15, "onset_of_direct_absorption_at_1_per_μm_eV": 3.48, "onset_above_band_gap_eV": 0.02, "onset_of_direct_absorption_at_10_per_μm_eV": 3.83, "direct_absorption_at_589_nm_per_μm": 0, "efficiency_of_an_ideal_solar_cell_0.5_μm_thick_by_direct_absorption_percent": 1.3}, "ground_state": {"method": "r²SCAN+rVV10", "program": "dft", "energy_above_hull_meV_per_atom": 18, "magnetic_order": "none"}, "notes_on_the_results": {"notes": ["Every transition is moved up by 0.56 eV, which makes the least direct gap 3.46 eV, as in HSE06. That is also its band gap.", "The transition across r²SCAN+rVV10's least direct gap, at Γ, is allowed: its Kane energy 2|p|²/m is 2.34 eV, as a mean over polarisations (3.5 across c and 0.00 along c). That is summed over the 2 transitions within about 0.03 eV of the lowest.", "Some polarisation reaches 1 per μm at 3.47 eV, and at 3.67 eV all of them do, a spread of 0.20 eV. By axis, it is first reached at 3.47 eV across c and 3.67 eV along c.", "Up to 10 eV, the mean ε₂, smoothed by 0.1 eV, has peaks of 3.0 at 4.0 eV, 5.6 at 6.6 eV and 5.2 at 8.2 eV.", "Spin–orbit coupling, which is left out, narrows the least direct gap by 0.32 eV, and may move the onsets by as much. A solar cell's efficiency could be far from this one."]}, "run_times": {"this_property": ["HSE06 single point with band energies (12 atoms, 25 k-points, bands at 3 k-points): 57 s on 16 vCPUs (Intel Xeon).", "r²SCAN+rVV10 single point with independent-particle optics (12 atoms, 32 k-points, 184 bands, k·p interpolation between the k-points): 2.3 min on 4 vCPUs (Intel Xeon).", "r²SCAN+rVV10 single point with independent-particle optics (12 atoms, 32 k-points, 1 k-point for the optics, 35 empty bands): 1.7 min on 4 vCPUs (Intel Xeon).", "Together these used 31 vCPU-minutes."]}}